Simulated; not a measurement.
{"formula": "CoRh2Ir", "space_group": "Cm", "property": "Mössbauer parameters", "of": {"nucleus": "193Ir"}, "method": {"name": "r²SCAN", "program": "dft", "known_error": "These runs use the DFT code's usual PAW data, as the ground state did."}, "notes": ["The hyperfine field rests on the calculated magnetic order, leaves out its orbital and dipolar parts, which can be as large, and isn't given as a value. It has hardly been tested at this nucleus, and may be several times off.", "Spin–orbit coupling is left out, which can move the gradients at and beside Ir. In our tests it moved some heavy elements' by next to nothing, and Bi's in Bi₂Se₃ by over half.", "The gradients are those of the magnetic state, whose order, uneven filling of the orbitals or slight distortion can give a site a gradient or an asymmetry that the structure's symmetry forbids.", "A range runs over a site's atoms, which the magnetic state makes differ.", "The remaining notes are on the crystal's structure and ground state.", "r²SCAN puts the magnetic metals Cr, Fe and Co too low in energy beside many of their compounds, so one that has been made can seem unstable, most of all where that element is among its competing phases.", "r²SCAN can give a metal moments that are too large, or that the real one lacks, and can choose the wrong order."], "values": {"sites": {"Ir": {"isomer_shift_mm_per_s": 0.85, "quadrupole_splitting_mm_per_s": {"from": 0.51, "to": 0.6}, "Vzz_1e21_V_per_m2": {"from": 3.33, "to": 3.8}, "asymmetry": {"from": 0.08, "to": 0.37}, "Vzz_axis": "along a", "contact_hyperfine_field_T": null}}}, "structure": {"cell": {"a": 8.777, "b": 2.672, "c": 4.608, "beta": 100.39}, "sites": [["Co", "2a", 0, 0, 0], ["Rh", "2a", 0.2514, 0, 0.7575], ["Rh", "2a", 0.4973, 0, 0.4962], ["Ir", "2a", 0.7467, 0, 0.25]], "relaxed_in": "r²SCAN", "starting_structure": "a calculated one from the Alexandria database"}, "ground_state": {"method": "r²SCAN", "program": "dft", "energy_above_hull_meV_per_atom": 41, "magnetic_order": "antiferromagnetic"}, "notes_on_the_results": {"notes": ["The parameters are for atoms at rest. Velocities are for the γ ray of 73 keV. The splitting has the sign of eQVzz, for the ground level's tabulated quadrupole moment Q of +751 mb (Stone, IAEA, INDC(NDS)-0833, 2021).", "At Ir, a coarser mesh of k-points changes the quadrupole splitting by 0.05 mm/s.", "At Ir the calculation gives a contact hyperfine field of size 13.5 to 15.2 T.", "By Löwdin's projections in the DFT code, Ir's d orbitals hold 7.88 electrons, and dxy + dx²−y² − (dxz + dyz)/2 − dz² is −0.06, with z along the axis of Vzz. These counts move charge from anions to cations, so they compare only between sites with like neighbours, and to about 0.03 electron. A positive imbalance makes Vzz more positive, but uneven p orbitals, which aren't counted, often outweigh it.", "The isomer shift is against Ir metal, from the density at the nucleus by a straight line that is fitted to the measured shifts of 7 sites. So few sites make the known error itself unsure, and five of them are complex ions, which we calculated in salts of our own choice."]}, "run_times": {"this_property": ["r²SCAN single point with electric field gradients (16 atoms, 840 k-points, spin-polarised): 5.1 min on 16 vCPUs (Intel Xeon).", "r²SCAN single point with electric field gradients on a coarser k-mesh as a check (16 atoms, 432 k-points, spin-polarised): 3.3 min on 16 vCPUs (Intel Xeon).", "r²SCAN single point (16 atoms, 1,080 k-points, spin-polarised): 7.5 min on 16 vCPUs (Intel Xeon).", "Together these used 4.2 vCPU-hours."]}}